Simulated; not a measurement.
{"property": "core-level binding energies and their shifts (XPS)", "surface": "Ru(0001), with a quarter layer of O in hcp hollows (2×2)", "species": "Ru(C6H6)(chd) ((benzene)(1,3-cyclohexadiene)ruthenium), adsorbed whole. Its Ru is bonded to 1 O and 3 Ru of the surface; 1 of its H is bonded to 1 Ru of the surface. Within the adsorbate 5 Ru–C bonds opened and 1 Ru–H bond formed.", "structure_from": "r²SCAN+rVV10 in our DFT code relaxed it, after a search with a learned potential. It's the lowest structure found in which the adsorbate stays whole, but the search also met a lower product of a reaction. In that functional it lies at -1.47 eV from the clean slab and the free adsorbate.", "series": ["Core levels after adsorption of compounds of Ru on Ru(0001), with a quarter layer of O in hcp hollows (2×2), changing the ligands", "Core levels after adsorption of Ru(C6H6)(chd) on metals with adsorbed O, changing the metal, with its usual cover of O", "Core levels after adsorption of Ru(C6H6)(chd) on the metals, nitrides and oxides that meet in selective deposition, changing the surface", "Core levels after adsorption of Ru(C6H6)(chd) on Ru(0001), changing how the surface is ended"], "slab": "The slab was cut from the bulk crystal, with 4 atomic layers. The lowest 2 are held at the bulk's places. Here its cell has 65 Ru, 4 O, 12 C and 14 H in all, on 1.01 nm², which makes 0.99 of the added species per nm².", "definition": "A binding energy is the energy that takes one electron out of that atom's core shell, with the other electrons relaxed and the nuclei held, as in the main line of an X-ray photoelectron spectrum (XPS). It counts from the Fermi level. For a shift from a gas, the clean face's work function is added. A shift is this line less the other, so that a positive one is a higher binding energy. Its initial-state part is the change in the depth of the shell's Kohn–Sham level without a hole, and its final-state part is the rest, which is negative where the hole is better screened. Satellites, multiplets and vibrations are left out.", "method": "Plane-wave PAW DFT in VASP 6.6.1, in r²SCAN, RPBE and PBEsol, all on that one structure, with a cutoff of 450 eV, real-space projectors, Gaussian smearing of 0.15 eV, a shifted 3×3 mesh, and the Coulomb kernel cut off across the vacuum. The PAW files are Ru, O, C and H. Each energy is the difference of two self-consistent total energies, with and without the hole (ΔSCF). The hole is spherical and has no spin, and the rest of the core is frozen. The runs have no spin. The electron goes to the Fermi level. Our own classical correction, for a charge and its mirror image with the calculated dipole, takes out the repulsion of the hole's periodic images. Charges are Bader's, from critic2, and count the hole's own. They're only a rough guide to a shift, since a hole makes its atom's basin swell, and the border between two atoms of one element moves easily. So a species' gain of Bader electrons overstates what the hole draws from the slab, most of all where its atom is bonded to the surface. A bond here is a distance within about 0.4 Å of the sum of two covalent radii.", "scale": "The calculation gives only differences, so each functional is made to match one measured line of each element, which no shift depends on: Ru 3d5/2 at 280 eV from the Fermi level in ruthenium (as given by the X-Ray Data Booklet); C 1s at 290.84 eV in CH4 gas (as given by Wang and Chong, 2025); O 1s at 539.9 eV in H2O gas (as given by Ozaki et al., 2016).", "known_errors": "Our lab check was on faces of metals, clean and with atoms or small molecules. r²SCAN missed 19 measured shifts of the substrate's own top atoms by 0.07 eV on average, or 20% of their mean size (RPBE by 0.06 eV and PBEsol by 0.06 eV), and by 0.1 at most, and had the right sign in 15 of the 15 of 0.2 eV or more. It missed 34 binding energies by 0.20 eV on average, or 0.05% (RPBE by 0.26 eV and PBEsol by 0.27 eV), and by 0.7 at most. In a change of those from one species or surface to another it missed by 0.29 eV, or 23% of the changes' mean size. That met our own marks. It had no case like this one, with such a species on this sort of substrate, so these values' errors may be larger. A transition metal's own line in a compound is less sure: r²SCAN missed 6 measured shifts of Ti, Cr, Fe and Co between gases by 0.45 eV on average, or 18% (HSE06 by 0.30 eV). On the molecules by which we chose the PAW files, r²SCAN's shifts differed on average from those of all-electron PySCF, whose whole core relaxes, by 0.34 eV for Ru (5%; 3 molecules; 0.07 eV in the final-state part alone), 0.05 eV for C (1%; 10 molecules; 0.03 eV in the final-state part alone) and 0.03 eV for O (2%; 8 molecules; 0.05 eV in the final-state part alone). In tests on Al, Cu or Ru, a line moved by 0.02 eV on average and 0.07 at most with the holes twice as far apart, at the same coverage (6 holes, in PBEsol); by 0.01 eV on average and 0.02 at most with a finer k-mesh (6 holes, in PBEsol); by 0.04 eV on average and 0.14 at most with a cutoff of 600 eV and exact projectors (6 holes, in r²SCAN). At the top of a tall species the holes' distance moved one by 0.11 eV. No thicker slab of a metal was tested. No shift of a surface species from a free molecule was checked against measurements, and such a one also has the error of the face's vacuum level. The lines are for this coverage, and include the field of the species in the other cells. In three PBEsol tests outside metals, a quarter of the coverage moved a line by 0.14 to 0.37 eV, or 14 to 27% of the species' change to the vacuum level. A line also depends on its structure: bonds 0.02 Å shorter moved one molecule's Hf 4f by 0.22 eV.", "doubts_on_the_structure": ["It counts as whole, but has 5 Ru–C bonds stretched by over 18%, and so has gone part of the way to a reaction."], "substrate": {"about": "Its own lines are of a hole in a supercell of 96 atoms of the bulk crystal, at the slab's calculated lattice. The scales' crystals have lattices of their own, so even a pure metal's line can differ a little from the one that sets its scale.", "binding_energy_eV": {"Ru 3d5/2": {"r²SCAN": 279.99, "RPBE": 280.0, "PBEsol": 279.99}}, "clean_face's_work_function_eV": {"r²SCAN": 5.21, "RPBE": 5.02, "PBEsol": 5.3}, "work_function_with_the_species_in_r²SCAN_eV": 4.01}, "lines": [{"line": "Ru 3d5/2", "atom": "Ru1", "which_is": "Ru in Ru(C6H6)(chd), bonded to H and 5 C, and to O and 3 Ru of the surface", "atoms_like_it_with_itself": 1, "bond_lengths_ang": {"H": [1.91], "C": [2.12, 2.13, 2.14, 2.17, 2.35], "surface O": [2.38], "surface Ru": [2.56, 2.88, 2.94]}, "height_over_the_clean_face's_outermost_heavy_atom_ang": 1.1, "binding_energy_eV": {"r²SCAN": 279.67, "RPBE": 279.69, "PBEsol": 279.66}, "shifts": [{"from": "the substrate's own line", "eV": {"r²SCAN": -0.32, "RPBE": -0.31, "PBEsol": -0.33}, "initial-state_part_in_r²SCAN_eV": -0.68, "final-state_part_in_r²SCAN_eV": 0.36}, {"from": "free Ru(C6H6)(chd)'s Ru bonded to 10 C", "eV": {"r²SCAN": -0.46, "RPBE": -0.58, "PBEsol": -0.37}, "initial-state_part_in_r²SCAN_eV": 2.01, "final-state_part_in_r²SCAN_eV": -2.47}], "in_r²SCAN": {"bader_charge_without_and_with_the_hole_e": [0.56, 0.23], "species'_gain_of_bader_electrons_with_the_hole": 0.96, "correction_for_the_hole's_images_already_included_eV": -0.01}}, {"line": "C 1s", "atom": "C2", "which_is": "C in Ru(C6H6)(chd), bonded to H, 2 C and Ru", "atoms_like_it_with_itself": 5, "bond_lengths_ang": {"H": [1.09], "C": [1.42, 1.43], "Ru": [2.13]}, "height_over_the_clean_face's_outermost_heavy_atom_ang": 2.3, "binding_energy_eV": {"r²SCAN": 284.31, "RPBE": 284.33, "PBEsol": 284.38}, "shifts": [{"from": "free Ru(C6H6)(chd)'s C bonded to H, 2 C and Ru (the one at 289.70 eV in r²SCAN, 1.42, 1.43 and 2.13 Å from its heavy neighbours)", "eV": {"RPBE": -0.31}, "initial-state_part_in_r²SCAN_eV": 1.79, "final-state_part_in_r²SCAN_eV": -1.97}], "in_r²SCAN": {"bader_charge_without_and_with_the_hole_e": [-0.04, -1.23], "species'_gain_of_bader_electrons_with_the_hole": 0.73, "range_of_the_like_atoms'_initial-state_shifts_from_this_one_eV": [-0.4, 0.09], "correction_for_the_hole's_images_already_included_eV": -0.02}}, {"line": "C 1s", "atom": "C3", "which_is": "C in Ru(C6H6)(chd), bonded to H and 2 C", "atoms_like_it_with_itself": 5, "bond_lengths_ang": {"H": [1.08], "C": [1.39, 1.4]}, "height_over_the_clean_face's_outermost_heavy_atom_ang": 2.5, "binding_energy_eV": {"r²SCAN": 284.02, "RPBE": 283.99, "PBEsol": 284.05}, "shifts": [{"from": "free Ru(C6H6)(chd)'s C bonded to H, 2 C and Ru (the mean of 6 such atoms, at 290.33 eV in r²SCAN, which lie from 290.23 to 290.40)", "eV": {"r²SCAN": -1.1, "RPBE": -1.22, "PBEsol": -1.05}, "initial-state_part_in_r²SCAN_eV": 0.73, "final-state_part_in_r²SCAN_eV": -1.83}], "in_r²SCAN": {"bader_charge_without_and_with_the_hole_e": [-0.01, -1.25], "species'_gain_of_bader_electrons_with_the_hole": 0.7, "range_of_the_like_atoms'_initial-state_shifts_from_this_one_eV": [-0.05, 0.02], "correction_for_the_hole's_images_already_included_eV": -0.04}}, {"line": "C 1s", "atom": "C4", "which_is": "C in Ru(C6H6)(chd), bonded to 2 H and 2 C", "atoms_like_it_with_itself": 2, "bond_lengths_ang": {"H": [1.09, 1.1], "C": [1.52, 1.54]}, "height_over_the_clean_face's_outermost_heavy_atom_ang": 3.8, "binding_energy_eV": {"r²SCAN": 284.56, "RPBE": 284.63, "PBEsol": 284.61}, "shifts": [{"from": "free Ru(C6H6)(chd)'s C bonded to 2 H and 2 C", "eV": {"r²SCAN": 0.04, "RPBE": -0.07, "PBEsol": 0.07}, "initial-state_part_in_r²SCAN_eV": 1.58, "final-state_part_in_r²SCAN_eV": -1.54}], "in_r²SCAN": {"bader_charge_without_and_with_the_hole_e": [0.03, -1.06], "species'_gain_of_bader_electrons_with_the_hole": 0.7, "correction_for_the_hole's_images_already_included_eV": -0.15}}, {"line": "Ru 3d5/2", "atom": "Ru5", "which_is": "surface Ru bonded to H and 9 Ru, and to Ru of the species", "atoms_like_it_with_itself": 1, "bond_lengths_ang": {"H": [2.03], "Ru": "2.56 to 2.74", "species Ru": [2.88]}, "height_over_the_clean_face's_outermost_heavy_atom_ang": -1.2, "binding_energy_eV": {"r²SCAN": 279.5, "RPBE": 279.54, "PBEsol": 279.56}, "shifts": [{"from": "the substrate's own line", "eV": {"r²SCAN": -0.5, "RPBE": -0.46, "PBEsol": -0.44}, "initial-state_part_in_r²SCAN_eV": -0.46, "final-state_part_in_r²SCAN_eV": -0.04}], "in_r²SCAN": {"bader_charge_without_and_with_the_hole_e": [-0.05, -0.34], "correction_for_the_hole's_images_already_included_eV": 0.0}}, {"line": "O 1s", "atom": "O6", "which_is": "surface O bonded to 3 Ru, and to Ru of the species", "atoms_like_it_with_itself": 1, "bond_lengths_ang": {"Ru": [2.0, 2.04, 2.09], "species Ru": [2.38]}, "height_over_the_clean_face's_outermost_heavy_atom_ang": 0.1, "binding_energy_eV": {"r²SCAN": 530.3, "RPBE": 530.4, "PBEsol": 530.66}, "in_r²SCAN": {"bader_charge_without_and_with_the_hole_e": [-0.93, -0.69], "correction_for_the_hole's_images_already_included_eV": 0.0}}, {"line": "Ru 3d5/2", "atom": "Ru7", "which_is": "surface Ru bonded to O and 9 Ru, and to Ru of the species", "atoms_like_it_with_itself": 2, "bond_lengths_ang": {"O": [2.02], "Ru": "2.56 to 2.86", "species Ru": [2.94]}, "height_over_the_clean_face's_outermost_heavy_atom_ang": -1.1, "binding_energy_eV": {"r²SCAN": 280.06, "RPBE": 280.05, "PBEsol": 280.06}, "shifts": [{"from": "the substrate's own line", "eV": {"r²SCAN": 0.06, "RPBE": 0.06, "PBEsol": 0.07}, "initial-state_part_in_r²SCAN_eV": 0.12, "final-state_part_in_r²SCAN_eV": -0.06}], "in_r²SCAN": {"bader_charge_without_and_with_the_hole_e": [0.21, -0.1], "range_of_the_like_atoms'_initial-state_shifts_from_this_one_eV": [0.0, 0.09], "correction_for_the_hole's_images_already_included_eV": 0.0}}], "agreement_of_the_functionals": {"shifts_whose_sign_they_agree_on": 5, "shifts_whose_sign_they_disagree_on": 0, "other_shifts_within_0.1_eV_of_zero_in_one_or_more": 2, "their_mean_span": "0.11 eV, or 28% of the shifts' mean size"}, "clean_face's_top_atoms'_binding_energies_in_r²SCAN_eV": ["O bonded to 3 Ru, 0.0 Å deep: 530.12", "Ru bonded to O and 9 Ru, 1.1 Å deep: 280.10", "Ru bonded to 9 Ru, 1.2 Å deep: 279.49", "Ru bonded to 12 Ru, 3.2 Å deep: 280.20"], "structure": {"about": "In Å, with z along the outward normal. The atoms with lines are numbered, and the rest of the species and the slab's nearest atoms follow.", "cell_ang": [[10.788, 0.0, 0.0], [-5.394, 9.343, 0.0], [0.0, 0.0, 23.0]], "atoms": ["Ru1 0.00 0.00 0.00", "C2 -0.98 1.47 1.18", "C3 1.48 -2.60 1.33", "C4 -0.96 -1.02 2.71", "Ru5 1.13 -1.23 -2.35", "O6 1.18 1.76 -1.08", "Ru7 -1.53 -1.18 -2.22", "C 2.90 -0.64 1.17", "C 1.77 -1.35 0.77", "C 2.28 -3.09 2.35", "C 3.38 -2.36 2.78", "C 3.70 -1.14 2.19", "H 3.16 0.29 0.69", "H 1.41 -1.24 -0.35", "H 0.64 -3.17 0.95", "H 2.06 -4.06 2.79", "H 4.02 -2.76 3.57", "H 4.57 -0.59 2.52", "C 0.07 0.07 3.03", "C -1.46 -0.88 1.29", "C -1.89 0.42 0.87", "C 0.18 1.05 1.89", "H -0.21 0.62 3.94", "H 1.05 -0.37 3.23", "H -0.53 -2.01 2.86", "H -1.83 -0.95 3.38", "H -2.02 -1.73 0.90", "H -2.78 0.61 0.28", "H -1.11 2.47 0.77", "H 1.01 1.76 1.93", "Ru 2.59 1.02 -2.29", "O -1.55 -2.88 -1.13", "Ru -0.27 1.05 -2.32", "Ru 1.15 3.48 -2.26", "O -4.25 1.86 -1.13", "Ru -0.23 -0.47 -4.39", "Ru 2.53 -0.48 -4.38", "Ru 1.16 -2.84 -4.37", "Ru -2.84 1.04 -2.30", "Ru -2.86 -0.49 -4.36", "Ru -4.24 -1.27 -2.37", "Ru 3.86 -1.18 -2.28", "Ru -0.12 -3.65 -2.28", "Ru -1.54 -2.82 -4.41", "Ru 2.43 -3.64 -2.27", "Ru -2.97 -3.65 -2.27", "O 3.87 -2.83 -1.15", "Ru -1.54 3.41 -2.37", "Ru 1.16 1.86 -4.43", "Ru -1.54 -5.94 -2.37"]}, "run_times": ["the ground state of a slab in VASP, in PBEsol and then RPBE and then r²SCAN (95 atoms): 2,349 s on 16 vCPUs (AMD EPYC).", "a core hole of a slab in VASP, in PBEsol and then RPBE and then r²SCAN, 7 runs (95 atoms): 1,882 to 4,762 s each on 16 vCPUs (AMD EPYC, Intel Xeon)."]}